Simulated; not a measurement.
{"formula": "Rb(H2SeO3)(HSeO3)", "space_group": "P2_12_12_1", "property": "the gap and the moments in HISS, a hybrid with two range separations", "method": {"name": "a middle-range hybrid, starting from the crystal as relaxed in r²SCAN", "program": "dft", "run_in": "HISS", "in_general": "HISS has exact exchange only at middle range (Lucero et al., 2012). Spin–orbit coupling and zero-point motion are left out. Allowing for those, in our tests it usually beat HSE06 in main-group semiconductors above 1.5 eV (tetrahedral ones mostly within 0.3), copper and silver halides, and wide-gap ionic crystals, though there it stays too narrow. Narrower gaps were too wide, and transition-metal oxides' by up to 3 eV. The DFT code gives the levels and the moments, and our own scripts find the band edges among them.", "caveats": ["The authors of HISS fitted its three parameters partly to the band gaps of a small set of solids, and this crystal may have been among them."]}, "notes": ["The DFT code calculated the crystal as relaxed in r²SCAN, with no atom moved, in HISS, which has exact exchange only at middle range, on PBE: at most 36%, where two electrons are 0.8 Å apart, and none where they meet or are far apart."], "values": {"band_gap_by_HISS_in_eV": 6.29, "excess_of_the_least_direct_gap_over_the_band_gap_by_HISS_in_eV": 0.11}, "structure": {"cell": {"a": 5.941, "b": 6.268, "c": 17.84}, "sites": [["Rb", "4a", 0.016, 0.0224, 0.3341], ["H", "4a", 0.0269, 0.2485, 0.7174], ["H", "4a", 0.1502, 0.0416, 0.1375], ["H", "4a", 0.2275, 0.7041, 0.5158], ["Se", "4a", 0.0215, 0.9171, 0.9945], ["Se", "4a", 0.0378, 0.4476, 0.8557], ["O", "4a", 0.0276, 0.4461, 0.4129], ["O", "4a", 0.055, 0.72, 0.8311], ["O", "4a", 0.1742, 0.3234, 0.7879], ["O", "4a", 0.2053, 0.5654, 0.5444], ["O", "4a", 0.2389, 0.9025, 0.6773], ["O", "4a", 0.2437, 0.0721, 0.9769]], "relaxed_in": "r²SCAN", "starting_structure": "a measured one from the Crystallography Open Database"}, "notes_on_the_results": {"notes": ["Band gap (HISS): 6.29 eV, indirect, from the zone-boundary point k = (0, 0.5, 0) to Γ. The least direct gap is 6.40 eV, at a point near k = (0, 0.44, 0). r²SCAN's own gap is 4.62 eV, and its least direct gap is 4.68 eV. Here k is in the reciprocal axes of the conventional cell."]}, "run_times": {"this_calculation": ["HISS single point with band energies (48 atoms, 12 k-points, bands at 7 k-points): 12 min on 32 vCPUs (Intel Xeon)."]}}